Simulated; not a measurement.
{"formula": "Sc2ZrCu3Al3", "space_group": "Amm2", "property": "electric field gradients and quadrupole couplings", "method": {"name": "r²SCAN", "program": "dft", "known_error": "In our tests on 74 crystals, 83 quadrupole couplings of various elements lay typically 10% from the measured ones, and within 25% four times in five, though small ones can be far off."}, "notes": ["The gradients are for atoms at rest. Vzz is the tensor's principal value of largest size. A coupling is the size of eQVzz/h, for the isotope's tabulated quadrupole moment Q (Stone, IAEA, INDC(NDS)-0833, 2021). A site's number counts its element's sites in the structure's order.", "At Sc, Zr, Al1 and Al2, a coarser mesh of k-points may change the gradient by up to a quarter, or by 0.04 × 10²¹ V/m² where it is small."], "structure": {"cell": {"a": 3.816, "b": 11.669, "c": 6.681}, "sites": [["Sc", "4d", 0, 0.2071, 0], ["Zr", "2a", 0, 0, 0.3781], ["Cu", "2a", 0, 0, 0.7956], ["Cu", "4e", 0.5, 0.1675, 0.293], ["Al", "2b", 0.5, 0, 0.0398], ["Al", "4e", 0.5, 0.1209, 0.6696]], "relaxed_in": "r²SCAN", "starting_structure": "a calculated one from the Open Quantum Materials Database"}, "values": {"sites": {"Sc": {"Vzz_1e21_V_per_m2": -2.53, "asymmetry": 0.31, "isotope": "45Sc", "quadrupole_coupling_size_MHz": 13.4, "highest_NQR_line_MHz": 2.85}, "Zr": {"Vzz_1e21_V_per_m2": -4.26, "asymmetry": 0.76, "isotope": "91Zr", "quadrupole_coupling_size_MHz": 18.1, "highest_NQR_line_MHz": 4.99}, "Cu1": {"Vzz_1e21_V_per_m2": -1.47, "asymmetry": 0.59, "Vzz_axis": "along a", "isotope": "63Cu", "quadrupole_coupling_size_MHz": 7.79, "highest_NQR_line_MHz": 4.12}, "Cu2": {"Vzz_1e21_V_per_m2": -1.44, "asymmetry": 0.75, "Vzz_axis": "towards a neighbouring Al", "isotope": "63Cu", "quadrupole_coupling_size_MHz": 7.64, "highest_NQR_line_MHz": 4.16}, "Al1": {"Vzz_1e21_V_per_m2": -0.13, "asymmetry": 0.8, "isotope": "27Al", "quadrupole_coupling_size_MHz": 0.456, "highest_NQR_line_MHz": 0.125}, "Al2": {"Vzz_1e21_V_per_m2": -0.82, "asymmetry": 0.46, "isotope": "27Al", "quadrupole_coupling_size_MHz": 2.9, "highest_NQR_line_MHz": 0.839}}}, "ground_state": {"method": "r²SCAN", "program": "dft", "energy_above_hull_meV_per_atom": 1, "magnetic_order": "none"}, "notes_on_the_results": {"notes": ["By Löwdin's projections, Cu1's d orbitals hold 9.67 electrons, and dxy + dx²−y² − (dxz + dyz)/2 − dz² is +0.01, with z along the axis of Vzz; Cu2's d orbitals hold 9.65 electrons, and dxy + dx²−y² − (dxz + dyz)/2 − dz² is +0.01, with z along the axis of Vzz. These counts move charge from anions to cations, so they compare only between sites with like neighbours, and to about 0.03 electron. A positive imbalance makes Vzz more positive, but uneven p orbitals, which aren't counted, often outweigh it."]}, "run_times": {"this_property": ["r²SCAN single point with electric field gradients, 2 runs (9 atoms): 21 s (1,400 k-points) and 32 s (2,688 k-points) on 16 vCPUs (AMD EPYC).", "r²SCAN single point (9 atoms, 600 k-points): 37 s on 4 vCPUs (AMD EPYC).", "Together these used 17 vCPU-minutes."]}}